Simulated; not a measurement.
{"series": "recombinative desorption, as the reaction changes (crystal: Si; face: (111); cover of the other sites: H; site: two neighbouring top atoms; site's atoms: Ge and Ge)", "what_changes": "the reaction", "about": "These values are gathered from the members' own records, and the series may have further members that aren't given here. A pair of members is compared in the methods that have both. The methods disagree on it if two put it in opposite orders, each by more than any stated margin, and it's otherwise too close to tell if one is within that margin. Signs are counted likewise. A percentage is null where the mean size is within the margin. Agreement between methods doesn't show that they're right.", "quantities": [{"quantity": "the barrier from the lowest earlier minimum on the surface to the saddle, in eV", "methods_and_checks": ["Plane-wave PAW DFT on slabs in the DFT code, with no zero-point terms. A learned potential proposed the structures, r²SCAN+rVV10 converged them, and any other method is a single point on those. This sort of step missed our check against measurements. Against 6 measured barriers to the desorption of H₂ from Si, Ge and diamond, and of HCl and HBr from Ge, with zero-point terms added and the lowest of our mechanisms for each, r²SCAN+rVV10 was off by 0.33 eV on average (15% of their mean size), and too high in 4. On the same structures the error was 0.34 eV (15%) in HSE06-D3(BJ), 0.43 eV (19%) in rev-vdW-DF2, 0.49 eV (21%) in RPBE. Of 8 differences over 0.3 eV between those cases, r²SCAN+rVV10 had the right sign in 8, and was off by 0.63 eV (39%) on average. Most of the references rest on desorption peaks with an assumed prefactor, and are uncertain by about 15%. The largest misses, on diamond, are each for one mechanism. RPBE has no dispersion term, so can put a state that dispersion binds, as it does a large adsorbed molecule, far too high. The methods' agreement is therefore also counted without it."], "members": [{"member": "Br* + H* → HBr(g), at two neighbouring top atoms (Ge–Br and Ge–H)", "r²SCAN+rVV10": 2.4, "HSE06-D3(BJ)": 2.47, "rev-vdW-DF2": 2.2, "RPBE": 2.15}, {"member": "CH₃* + H* → CH₄(g), at two neighbouring top atoms (Ge–CH₃ and Ge–H)", "note": "Its own record lists a doubt.", "r²SCAN+rVV10": 2.58, "HSE06-D3(BJ)": 2.66, "rev-vdW-DF2": 2.34, "RPBE": 2.41}, {"member": "Cl* + H* → HCl(g), at two neighbouring top atoms (Ge–Cl and Ge–H)", "note": "Its own record lists a doubt. Its saddle is very loose, or another motion's.", "r²SCAN+rVV10": 2.22, "HSE06-D3(BJ)": 2.2, "rev-vdW-DF2": 1.91, "RPBE": 1.9}, {"member": "F* + H* → HF(g), at two neighbouring top atoms (Ge–F and Ge–H)", "note": "Its own record lists a doubt.", "r²SCAN+rVV10": 1.84, "HSE06-D3(BJ)": 1.9, "rev-vdW-DF2": 1.61, "RPBE": 1.69}, {"member": "H* + H* → H₂(g), at two neighbouring top atoms (Ge–H and Ge–H)", "r²SCAN+rVV10": 1.86, "HSE06-D3(BJ)": 1.9, "rev-vdW-DF2": 1.57, "RPBE": 1.64}, {"member": "I* + H* → HI(g), at two neighbouring top atoms (Ge–I and Ge–H)", "note": "The path rises with no saddle."}], "agreement": {"margin": 0.03, "all methods but RPBE": {"on_each_member's_sign": {"agree": 5, "disagree": 0}, "on_each_pair's_order": {"agree": 9, "disagree": 0, "too_close_to_tell": 1}}, "all methods": {"on_each_member's_sign": {"agree": 5, "disagree": 0}, "on_each_pair's_order": {"agree": 9, "disagree": 0, "too_close_to_tell": 1}}, "HSE06-D3(BJ) against r²SCAN+rVV10": {"on_each_member's_sign": {"agree": 5, "disagree": 0}, "on_each_pair's_order": {"agree": 9, "disagree": 0, "too_close_to_tell": 1}, "mean_difference": 0.046, "mean_absolute_difference_as_percent_of_the_mean_size": 2.5, "mean_absolute_difference_in_changes_between_members_as_percent_of_their_mean_size": 11.4}, "rev-vdW-DF2 against r²SCAN+rVV10": {"on_each_member's_sign": {"agree": 5, "disagree": 0}, "on_each_pair's_order": {"agree": 9, "disagree": 0, "too_close_to_tell": 1}, "mean_difference": -0.254, "mean_absolute_difference_as_percent_of_the_mean_size": 11.7, "mean_absolute_difference_in_changes_between_members_as_percent_of_their_mean_size": 13.9}, "RPBE against r²SCAN+rVV10": {"on_each_member's_sign": {"agree": 5, "disagree": 0}, "on_each_pair's_order": {"agree": 9, "disagree": 0, "too_close_to_tell": 1}, "mean_difference": -0.222, "mean_absolute_difference_as_percent_of_the_mean_size": 10.2, "mean_absolute_difference_in_changes_between_members_as_percent_of_their_mean_size": 20.8}}}, {"quantity": "the largest rise on the whole way from the reactants to the products, any desorption included, in eV", "methods_and_checks": ["Plane-wave PAW DFT on slabs in the DFT code, with no zero-point terms. A learned potential proposed the structures, r²SCAN+rVV10 converged them, and any other method is a single point on those. This sort of step missed our check against measurements. Against 6 measured barriers to the desorption of H₂ from Si, Ge and diamond, and of HCl and HBr from Ge, with zero-point terms added and the lowest of our mechanisms for each, r²SCAN+rVV10 was off by 0.33 eV on average (15% of their mean size), and too high in 4. On the same structures the error was 0.34 eV (15%) in HSE06-D3(BJ), 0.43 eV (19%) in rev-vdW-DF2, 0.49 eV (21%) in RPBE. Of 8 differences over 0.3 eV between those cases, r²SCAN+rVV10 had the right sign in 8, and was off by 0.63 eV (39%) on average. Most of the references rest on desorption peaks with an assumed prefactor, and are uncertain by about 15%. The largest misses, on diamond, are each for one mechanism. RPBE has no dispersion term, so can put a state that dispersion binds, as it does a large adsorbed molecule, far too high. The methods' agreement is therefore also counted without it."], "members": [{"member": "Br* + H* → HBr(g), at two neighbouring top atoms (Ge–Br and Ge–H)", "r²SCAN+rVV10": 2.67, "HSE06-D3(BJ)": 2.74, "rev-vdW-DF2": 2.58, "RPBE": 2.16}, {"member": "CH₃* + H* → CH₄(g), at two neighbouring top atoms (Ge–CH₃ and Ge–H)", "note": "Its own record lists a doubt.", "r²SCAN+rVV10": 2.58, "HSE06-D3(BJ)": 2.66, "rev-vdW-DF2": 2.34, "RPBE": 2.41}, {"member": "Cl* + H* → HCl(g), at two neighbouring top atoms (Ge–Cl and Ge–H)", "note": "Its own record lists a doubt.", "r²SCAN+rVV10": 2.48, "HSE06-D3(BJ)": 2.5, "rev-vdW-DF2": 2.4, "RPBE": 2.01}, {"member": "F* + H* → HF(g), at two neighbouring top atoms (Ge–F and Ge–H)", "note": "Its own record lists a doubt.", "r²SCAN+rVV10": 2.13, "HSE06-D3(BJ)": 2.0, "rev-vdW-DF2": 2.02, "RPBE": 1.76}, {"member": "H* + H* → H₂(g), at two neighbouring top atoms (Ge–H and Ge–H)", "r²SCAN+rVV10": 1.86, "HSE06-D3(BJ)": 1.9, "rev-vdW-DF2": 1.66, "RPBE": 1.64}, {"member": "I* + H* → HI(g), at two neighbouring top atoms (Ge–I and Ge–H)", "note": "No saddle was found.", "r²SCAN+rVV10": 2.81, "HSE06-D3(BJ)": 2.95, "rev-vdW-DF2": 2.71, "RPBE": 2.22}], "agreement": {"margin": 0.03, "all methods but RPBE": {"on_each_member's_sign": {"agree": 6, "disagree": 0}, "on_each_pair's_order": {"agree": 14, "disagree": 1}}, "all methods": {"on_each_member's_sign": {"agree": 6, "disagree": 0}, "on_each_pair's_order": {"agree": 12, "disagree": 3}}, "HSE06-D3(BJ) against r²SCAN+rVV10": {"on_each_member's_sign": {"agree": 6, "disagree": 0}, "on_each_pair's_order": {"agree": 15, "disagree": 0}, "mean_difference": 0.0367, "mean_absolute_difference_as_percent_of_the_mean_size": 3.3, "mean_absolute_difference_in_changes_between_members_as_percent_of_their_mean_size": 24.1}, "rev-vdW-DF2 against r²SCAN+rVV10": {"on_each_member's_sign": {"agree": 6, "disagree": 0}, "on_each_pair's_order": {"agree": 14, "disagree": 1}, "mean_difference": -0.137, "mean_absolute_difference_as_percent_of_the_mean_size": 5.6, "mean_absolute_difference_in_changes_between_members_as_percent_of_their_mean_size": 17.6}, "RPBE against r²SCAN+rVV10": {"on_each_member's_sign": {"agree": 6, "disagree": 0}, "on_each_pair's_order": {"agree": 13, "disagree": 2}, "mean_difference": -0.388, "mean_absolute_difference_as_percent_of_the_mean_size": 16.0, "mean_absolute_difference_in_changes_between_members_as_percent_of_their_mean_size": 47.4}}}, {"quantity": "the reaction energy, in eV", "methods_and_checks": ["Plane-wave PAW DFT on slabs in the DFT code, with no zero-point terms. A learned potential proposed the structures, r²SCAN+rVV10 converged them, and any other method is a single point on those. This sort of step missed our check against measurements. Against 6 measured barriers to the desorption of H₂ from Si, Ge and diamond, and of HCl and HBr from Ge, with zero-point terms added and the lowest of our mechanisms for each, r²SCAN+rVV10 was off by 0.33 eV on average (15% of their mean size), and too high in 4. On the same structures the error was 0.34 eV (15%) in HSE06-D3(BJ), 0.43 eV (19%) in rev-vdW-DF2, 0.49 eV (21%) in RPBE. Of 8 differences over 0.3 eV between those cases, r²SCAN+rVV10 had the right sign in 8, and was off by 0.63 eV (39%) on average. Most of the references rest on desorption peaks with an assumed prefactor, and are uncertain by about 15%. The largest misses, on diamond, are each for one mechanism. RPBE has no dispersion term, so can put a state that dispersion binds, as it does a large adsorbed molecule, far too high. The methods' agreement is therefore also counted without it."], "members": [{"member": "Br* + H* → HBr(g), at two neighbouring top atoms (Ge–Br and Ge–H)", "r²SCAN+rVV10": 2.67, "HSE06-D3(BJ)": 2.74, "rev-vdW-DF2": 2.58, "RPBE": 2.15}, {"member": "CH₃* + H* → CH₄(g), at two neighbouring top atoms (Ge–CH₃ and Ge–H)", "note": "Its own record lists a doubt.", "r²SCAN+rVV10": 1.42, "HSE06-D3(BJ)": 1.48, "rev-vdW-DF2": 1.37, "RPBE": 0.97}, {"member": "Cl* + H* → HCl(g), at two neighbouring top atoms (Ge–Cl and Ge–H)", "note": "Its own record lists a doubt.", "r²SCAN+rVV10": 2.48, "HSE06-D3(BJ)": 2.5, "rev-vdW-DF2": 2.4, "RPBE": 2.01}, {"member": "F* + H* → HF(g), at two neighbouring top atoms (Ge–F and Ge–H)", "note": "Its own record lists a doubt.", "r²SCAN+rVV10": 2.13, "HSE06-D3(BJ)": 2.0, "rev-vdW-DF2": 2.02, "RPBE": 1.76}, {"member": "H* + H* → H₂(g), at two neighbouring top atoms (Ge–H and Ge–H)", "r²SCAN+rVV10": 1.77, "HSE06-D3(BJ)": 1.82, "rev-vdW-DF2": 1.66, "RPBE": 1.49}, {"member": "I* + H* → HI(g), at two neighbouring top atoms (Ge–I and Ge–H)", "r²SCAN+rVV10": 2.81, "HSE06-D3(BJ)": 2.95, "rev-vdW-DF2": 2.71, "RPBE": 2.22}], "agreement": {"margin": 0.03, "all methods but RPBE": {"on_each_member's_sign": {"agree": 6, "disagree": 0}, "on_each_pair's_order": {"agree": 15, "disagree": 0}}, "all methods": {"on_each_member's_sign": {"agree": 6, "disagree": 0}, "on_each_pair's_order": {"agree": 15, "disagree": 0}}, "HSE06-D3(BJ) against r²SCAN+rVV10": {"on_each_member's_sign": {"agree": 6, "disagree": 0}, "on_each_pair's_order": {"agree": 15, "disagree": 0}, "mean_difference": 0.035, "mean_absolute_difference_as_percent_of_the_mean_size": 3.5, "mean_absolute_difference_in_changes_between_members_as_percent_of_their_mean_size": 15.1}, "rev-vdW-DF2 against r²SCAN+rVV10": {"on_each_member's_sign": {"agree": 6, "disagree": 0}, "on_each_pair's_order": {"agree": 15, "disagree": 0}, "mean_difference": -0.09, "mean_absolute_difference_as_percent_of_the_mean_size": 4.1, "mean_absolute_difference_in_changes_between_members_as_percent_of_their_mean_size": 4.0}, "RPBE against r²SCAN+rVV10": {"on_each_member's_sign": {"agree": 6, "disagree": 0}, "on_each_pair's_order": {"agree": 15, "disagree": 0}, "mean_difference": -0.447, "mean_absolute_difference_as_percent_of_the_mean_size": 20.2, "mean_absolute_difference_in_changes_between_members_as_percent_of_their_mean_size": 20.2}}}]}